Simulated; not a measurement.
{"material": "amorphous Sc₀.₆Al₀.₄O₀.₉₁N₀.₃₉ on 4H-SiC", "family": "amorphous insulators on GaN and silicon carbide", "design": {"channel": "4H-SiC", "host": "Sc", "guest": "Al", "share": 0.4, "nitrogen": 0.3}, "what": "one cell of amorphous Sc₀.₆Al₀.₄O₀.₉₁N₀.₃₉", "formula": "Al20Sc30N20O45", "method": "Quenched from the melt with the learned potential PET-MAD, which also gave the vibrations, and relaxed with its cell in r²SCAN (our DFT code). The gap with vibrations is from one snapshot, so its difference from the gap at rest is noisy. A gap is at Γ. It passes over one filled level for every 20 anions, and up to as many empty ones that are spread over fewer than ten atoms. The number of empty levels that are passed over is 1 in r²SCAN, 0 in HSE06, and in dielectric-dependent PBE0 0 at rest and 0 in the snapshot. So those four gaps may not all end on the same level. With no empty level passed over in each, and the same filled ones, the gaps would be 3.51, 4.46, 5.06 and 4.77 eV. Our DFT code is version 0.2.0, and VASP is version 6.6.1, in our patched build r10. PET-MAD gives forces in two ways, as the gradient of its energy and by a quicker direct prediction, which needn't agree with it. This cell was quenched with the gradient, and the glasses in the method's own check against measurements with the direct forces. The optical permittivity is from r²SCAN in VASP.", "check_against_measurements": {"summary": "Barriers for holes were compared with 18 photoemission values from three groups, mostly of simple oxides on GaN. A change of insulator within one group's values was 0.63 eV off, against 1.03 eV for predicting no change, but among the metal oxides alone it was hardly better than predicting no change. Barriers for electrons failed the same check (1.6 eV off, no better than no change), and oxynitrides, the interface's own dipole and the other properties are unchecked.", "properties": {"barrier for holes": {"bar": "missed, with an error in a change of 0.63 eV, where 0.5 was allowed and predicting no change gives 1.03", "least_change_taken_as_resolved": "0.65 eV"}}, "failed": {"barrier for electrons": "an error in a change of 1.63 eV, against a bar of 0.50 and 1.60 for predicting no change"}}, "known_limit": "Against 12 measured cases on GaN and SiC, ten of this method's conduction edges were within about 0.8 eV, as often high as low. MgO's was about 3 eV too low, and that of an oxide of Al and Ti 1.5 eV too high. So a change in the barrier for electrons between insulators was no better than predicting none.", "caveats": ["By our own rule, a cell is partly crystallised if its cations' strongest Bragg peak is over half a perfect crystal's. Glassy ones have 0.15 to 0.4 of it, and some lie between.", "The hybrid's gaps of these glasses can miss those of real films by about 2 eV either way. Silica's is 9.9 eV against a measured 8.9 (Afanas'ev and Stesmans, 2000), and MgO's barriers on GaN are 2.3 eV for holes and 0.1 for electrons, against a measured 1.2 and 2.8 (Supardan and colleagues, 2019)."], "quench_ps": 14.1, "partly_crystallised": false, "density_g_cm3": 3.357, "optical_permittivity_zz": 4.285, "gap_ev": {"r2scan": 3.569, "hse06": 4.458, "dielectric_dependent_pbe0": 5.062, "dielectric_dependent_pbe0_with_vibrations": 4.774}, "cations": {"Al": {"anions_around": 4.15, "median_bond_angstrom": 1.823}, "Sc": {"anions_around": 5.533, "median_bond_angstrom": 2.139}}, "largest_force_left_ev_angstrom": 0.023, "structure_from_learned_potential": {"lattice_angstrom": [[11.253, 0.0, 0.0], [0.0, 11.253, 0.0], [0.0, 0.0, 11.253]], "sites_fractional": [["N", 0.5199, 0.7375, 0.481], ["Al", 0.23, 0.7678, 0.8807], ["N", 0.7513, 0.2775, 0.4348], ["N", 0.9813, 0.3253, 0.8714], ["Al", 0.7935, 0.5096, 0.0535], ["O", 0.7383, 0.9274, 0.0793], ["Sc", 0.8366, 0.0811, 0.0696], ["Sc", 0.2535, 0.0217, 0.2409], ["Sc", 0.3934, 0.3172, 0.3208], ["Sc", 0.4886, 0.967, 0.5089], ["O", 0.5084, 0.3235, 0.0138], ["Al", 0.2415, 0.887, 0.4701], ["O", 0.1612, 0.7992, 0.7253], ["Sc", 0.5579, 0.3653, 0.6354], ["O", 0.1544, 0.0138, 0.4336], ["Sc", 0.9004, 0.211, 0.3092], ["Al", 0.5426, 0.0997, 0.6915], ["Sc", 0.4283, 0.8546, 0.0899], ["N", 0.8894, 0.1602, 0.6889], ["Sc", 0.5991, 0.6243, 0.182], ["N", 0.3151, 0.606, 0.6095], ["N", 0.5977, 0.6863, 0.7596], ["Sc", 0.4283, 0.5658, 0.4539], ["O", 0.9722, 0.6084, 0.3005], ["O", 0.3412, 0.6641, 0.3066], ["Sc", 0.0131, 0.8968, 0.3564], ["O", 0.2741, 0.7475, 0.0413], ["N", 0.3296, 0.9086, 0.6039], ["Sc", 0.8307, 0.8005, 0.9803], ["N", 0.1312, 0.8439, 0.2352], ["O", 0.3937, 0.3854, 0.4923], ["Sc", 0.1572, 0.6713, 0.3304], ["N", 0.1241, 0.7783, 0.4713], ["O", 0.3268, 0.4062, 0.1859], ["O", 0.7389, 0.3979, 0.6941], ["O", 0.9382, 0.9121, 0.6828], ["O", 0.3687, 0.7069, 0.8289], ["Al", 0.6598, 0.1646, 0.3581], ["Sc", 0.0495, 0.2836, 0.702], ["N", 0.2827, 0.2234, 0.951], ["Sc", 0.6459, 0.2599, 0.1149], ["Al", 0.449, 0.7795, 0.3387], ["Sc", 0.6931, 0.931, 0.2527], ["N", 0.5773, 0.9421, 0.6646], ["Al", 0.2723, 0.3478, 0.0532], ["Al", 0.8, 0.2737, 0.5937], ["Sc", 0.803, 0.2922, 0.8437], ["O", 0.9401, 0.3658, 0.5784], ["O", 0.73, 0.6088, 0.3516], ["O", 0.7717, 0.6861, 0.5953], ["N", 0.0155, 0.8162, 0.9915], ["Al", 0.431, 0.2593, 0.8865], ["O", 0.0312, 0.6136, 0.632], ["O", 0.6011, 0.5058, 0.5202], ["Sc", 0.7132, 0.8337, 0.7035], ["Al", 0.2235, 0.9503, 0.7221], ["O", 0.8467, 0.673, 0.8458], ["O", 0.3605, 0.9075, 0.3635], ["O", 0.9334, 0.0615, 0.4064], ["O", 0.1831, 0.4177, 0.7434], ["Al", 0.5506, 0.4565, 0.9365], ["Al", 0.1679, 0.6886, 0.6], ["O", 0.1516, 0.0575, 0.0773], ["Al", 0.662, 0.6528, 0.4914], ["Sc", 0.0805, 0.4734, 0.9247], ["N", 0.4687, 0.4014, 0.7959], ["N", 0.743, 0.128, 0.2216], ["N", 0.5525, 0.7968, 0.2179], ["O", 0.3033, 0.1705, 0.3396], ["Sc", 0.233, 0.4306, 0.5666], ["O", 0.9614, 0.1849, 0.1422], ["Sc", 0.7394, 0.5747, 0.7419], ["O", 0.9456, 0.5058, 0.0558], ["Sc", 0.9942, 0.0471, 0.5745], ["Al", 0.1216, 0.7533, 0.1018], ["N", 0.5084, 0.5946, 0.0202], ["Sc", 0.4414, 0.7595, 0.6595], ["Sc", 0.2619, 0.1394, 0.5193], ["O", 0.278, 0.4823, 0.9694], ["O", 0.7142, 0.4619, 0.9235], ["Sc", 0.6266, 0.0049, 0.9267], ["O", 0.5305, 0.8532, 0.9492], ["Al", 0.0871, 0.9588, 0.9684], ["Al", 0.0323, 0.4744, 0.1855], ["O", 0.1535, 0.5131, 0.4314], ["Al", 0.2934, 0.0646, 0.9913], ["N", 0.7697, 0.928, 0.8514], ["Al", 0.8412, 0.6825, 0.267], ["O", 0.9759, 0.382, 0.3037], ["O", 0.1316, 0.6367, 0.8672], ["N", 0.726, 0.1777, 0.9674], ["O", 0.5144, 0.5113, 0.2962], ["Sc", 0.3308, 0.5768, 0.1183], ["O", 0.1172, 0.3668, 0.0858], ["O", 0.1433, 0.5969, 0.154], ["Sc", 0.9957, 0.7269, 0.762], ["O", 0.1592, 0.2736, 0.5478], ["O", 0.6117, 0.021, 0.3917], ["O", 0.4369, 0.1342, 0.5763], ["N", 0.3869, 0.0204, 0.1162], ["Sc", 0.6664, 0.4233, 0.3503], ["O", 0.147, 0.0788, 0.6712], ["N", 0.2339, 0.9439, 0.8865], ["Al", 0.5154, 0.7066, 0.8967], ["O", 0.7759, 0.6593, 0.1173], ["O", 0.5603, 0.2701, 0.2899], ["Al", 0.8844, 0.0242, 0.7887], ["O", 0.4954, 0.1224, 0.8398], ["O", 0.716, 0.427, 0.1652], ["O", 0.6463, 0.2107, 0.6572], ["Sc", 0.0627, 0.2141, 0.0033], ["O", 0.9775, 0.061, 0.9167], ["Sc", 0.3175, 0.5256, 0.7946], ["Sc", 0.9821, 0.4862, 0.4565], ["O", 0.8436, 0.8339, 0.2993]]}, "structure_after_r2scan": {"lattice_angstrom": [[11.346, 0.111, -0.149], [0.111, 11.165, 0.057], [-0.149, 0.057, 11.283]], "sites_fractional": [["N", 0.5201, 0.737, 0.4812], ["Al", 0.2275, 0.7682, 0.8785], ["N", 0.7585, 0.2755, 0.4332], ["N", 0.9846, 0.3319, 0.8722], ["Al", 0.7943, 0.5075, 0.0596], ["O", 0.7396, 0.924, 0.0798], ["Sc", 0.8388, 0.0763, 0.0745], ["Sc", 0.2518, 0.0213, 0.2389], ["Sc", 0.3984, 0.3124, 0.3231], ["Sc", 0.4865, 0.9684, 0.5062], ["O", 0.5123, 0.3235, 0.0151], ["Al", 0.2428, 0.8864, 0.4654], ["O", 0.1577, 0.7993, 0.7205], ["Sc", 0.5537, 0.3749, 0.6391], ["O", 0.1581, 0.0137, 0.4169], ["Sc", 0.9021, 0.211, 0.3125], ["Al", 0.5358, 0.1057, 0.6864], ["Sc", 0.4266, 0.852, 0.0852], ["N", 0.8805, 0.1633, 0.6952], ["Sc", 0.6028, 0.6251, 0.1827], ["N", 0.3179, 0.6059, 0.6091], ["N", 0.5969, 0.6861, 0.7634], ["Sc", 0.4307, 0.5666, 0.4494], ["O", 0.9753, 0.6037, 0.3022], ["O", 0.3419, 0.6663, 0.3055], ["Sc", 0.0162, 0.8986, 0.3542], ["O", 0.2722, 0.7458, 0.0401], ["N", 0.3279, 0.9043, 0.602], ["Sc", 0.8348, 0.7972, 0.9793], ["N", 0.1289, 0.8441, 0.231], ["O", 0.4029, 0.3858, 0.4929], ["Sc", 0.1593, 0.6708, 0.3285], ["N", 0.125, 0.7799, 0.4673], ["O", 0.3322, 0.4022, 0.186], ["O", 0.7354, 0.3964, 0.7005], ["O", 0.9294, 0.9112, 0.6878], ["O", 0.3669, 0.7094, 0.8288], ["Al", 0.6657, 0.1613, 0.3605], ["Sc", 0.0511, 0.2919, 0.7013], ["N", 0.2863, 0.2246, 0.9502], ["Sc", 0.6496, 0.2598, 0.1176], ["Al", 0.4502, 0.7806, 0.3366], ["Sc", 0.6922, 0.929, 0.2519], ["N", 0.5773, 0.948, 0.662], ["Al", 0.2722, 0.3447, 0.0553], ["Al", 0.7951, 0.2784, 0.5953], ["Sc", 0.8075, 0.293, 0.8475], ["O", 0.934, 0.3694, 0.5826], ["O", 0.7325, 0.6094, 0.3537], ["O", 0.7688, 0.686, 0.6011], ["N", 0.0165, 0.8172, 0.9874], ["Al", 0.4317, 0.262, 0.8886], ["O", 0.034, 0.6128, 0.6238], ["O", 0.6049, 0.5054, 0.5172], ["Sc", 0.7079, 0.8348, 0.7042], ["Al", 0.2219, 0.9484, 0.7169], ["O", 0.8542, 0.6698, 0.8462], ["O", 0.36, 0.9072, 0.3619], ["O", 0.9333, 0.0609, 0.4124], ["O", 0.1863, 0.4163, 0.7382], ["Al", 0.5513, 0.4579, 0.9386], ["Al", 0.1685, 0.6882, 0.5966], ["O", 0.1521, 0.0585, 0.0715], ["Al", 0.664, 0.6525, 0.4915], ["Sc", 0.0775, 0.4791, 0.935], ["N", 0.466, 0.4058, 0.7992], ["N", 0.7451, 0.1234, 0.2238], ["N", 0.5521, 0.7971, 0.218], ["O", 0.3016, 0.1723, 0.3361], ["Sc", 0.2447, 0.4284, 0.5672], ["O", 0.9611, 0.1822, 0.1465], ["Sc", 0.74, 0.5749, 0.7487], ["O", 0.945, 0.5016, 0.0623], ["Sc", 0.9793, 0.048, 0.5825], ["Al", 0.1227, 0.7528, 0.0994], ["N", 0.5076, 0.5968, 0.0216], ["Sc", 0.4372, 0.7542, 0.6574], ["Sc", 0.2511, 0.1399, 0.511], ["O", 0.275, 0.4817, 0.9733], ["O", 0.7141, 0.4639, 0.9286], ["Sc", 0.6272, 0.0062, 0.927], ["O", 0.5287, 0.8563, 0.9474], ["Al", 0.0863, 0.9601, 0.9634], ["Al", 0.0361, 0.4717, 0.1915], ["O", 0.1627, 0.5139, 0.4314], ["Al", 0.291, 0.0648, 0.9883], ["N", 0.7667, 0.9259, 0.8532], ["Al", 0.8432, 0.6807, 0.2708], ["O", 0.9856, 0.3765, 0.3087], ["O", 0.1334, 0.6352, 0.862], ["N", 0.7294, 0.1779, 0.9695], ["O", 0.5159, 0.5142, 0.2934], ["Sc", 0.336, 0.574, 0.1205], ["O", 0.1199, 0.3636, 0.0915], ["O", 0.1439, 0.5948, 0.1537], ["Sc", 0.9934, 0.7259, 0.7526], ["O", 0.1538, 0.2808, 0.5433], ["O", 0.6123, 0.0191, 0.3921], ["O", 0.4221, 0.1314, 0.5747], ["N", 0.3841, 0.017, 0.1154], ["Sc", 0.6684, 0.4223, 0.3528], ["O", 0.1401, 0.0753, 0.6603], ["N", 0.2305, 0.9449, 0.8822], ["Al", 0.514, 0.7087, 0.8967], ["O", 0.7777, 0.6584, 0.1201], ["O", 0.5648, 0.2691, 0.2916], ["Al", 0.8769, 0.0246, 0.7936], ["O", 0.4993, 0.1284, 0.836], ["O", 0.7194, 0.4251, 0.1699], ["O", 0.6334, 0.2162, 0.6395], ["Sc", 0.0583, 0.2149, 0.0094], ["O", 0.9726, 0.0636, 0.9175], ["Sc", 0.3108, 0.5266, 0.799], ["Sc", 0.9933, 0.4816, 0.4594], ["O", 0.8449, 0.8329, 0.3026]]}, "run_times": ["r²SCAN and HSE06 on the channel's crystal in our DFT code (8 atoms): 8 s on 16 vCPUs (Intel Xeon).", "melt and quench of the insulator on the channel with PET-MAD, 10 runs (289 atoms): 1,029 to 3,092 s each on 16 vCPUs (AMD EPYC, Intel Xeon).", "r²SCAN relaxation of the stack in our DFT code, 10 runs (385 atoms): 173 to 408 s each on 16 vCPUs (AMD EPYC, Intel Xeon).", "melt, quench and vibrations of the glass with PET-MAD, on its energy's gradient, 6 runs (115 atoms): 3,860 to 3,958 s each on 4 vCPUs (AMD EPYC).", "r²SCAN relaxation of the glass in our DFT code, 6 runs (115 atoms): 94 to 267 s each on 16 vCPUs (AMD EPYC).", "levels of the glass in our DFT code, once with HSE06 and twice with dielectric-dependent PBE0, 6 runs (115 atoms): 225 to 533 s each on 16 vCPUs (AMD EPYC)."]}